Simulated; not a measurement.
{"formula": "FrBi(CO3)2", "space_group": "C2/c", "property": "electric field gradients and quadrupole couplings", "method": {"name": "r²SCAN", "program": "dft", "known_error": "In our tests on 74 crystals, 83 quadrupole couplings of various elements lay typically 10% from the measured ones, and within 25% four times in five, though small ones can be far off."}, "notes": ["The gradients are for atoms at rest. Vzz is the tensor's principal value of largest size. A coupling is the size of eQVzz/h, for the isotope's tabulated quadrupole moment Q (Stone, IAEA, INDC(NDS)-0833, 2021, and for Bi arXiv:2503.19488). A site's number counts its element's sites in the structure's order. The gradients are calculated with harder PAW data than usual, which can change the gradients at elements other than Bi by about a tenth.", "Spin–orbit coupling is left out, which can move the gradients at and beside Bi. In our tests it moved some heavy elements' by next to nothing, and Bi's in Bi₂Se₃ by over half.", "The remaining notes are on the crystal's structure and ground state.", "Nearly all the compounds of Fr from which the hull is built are copies of like elements' compounds, so a missing competing phase is likelier than usual.", "With spin–orbit coupling a gap in r²SCAN is usually too narrow, so it needn't be nearer the real one than the gap without."], "values": {"sites": {"Fr": {"Vzz_1e21_V_per_m2": -11.8, "asymmetry": 0.16}, "Bi": {"Vzz_1e21_V_per_m2": 27.9, "asymmetry": 0.42, "Vzz_axis": "at 83° to its shortest bond (to O)", "isotope": "209Bi", "quadrupole_coupling_size_MHz": 285, "highest_NQR_line_MHz": 46.7}, "C": {"Vzz_1e21_V_per_m2": 3.67, "asymmetry": 0.55}, "O1": {"Vzz_1e21_V_per_m2": 11.4, "asymmetry": 0.24, "isotope": "17O", "quadrupole_coupling_size_MHz": 7.04, "highest_NQR_line_MHz": 2.09}, "O2": {"Vzz_1e21_V_per_m2": -13.3, "asymmetry": 0.66, "isotope": "17O", "quadrupole_coupling_size_MHz": 8.24, "highest_NQR_line_MHz": 2.31}, "O3": {"Vzz_1e21_V_per_m2": 10.9, "asymmetry": 0.44, "isotope": "17O", "quadrupole_coupling_size_MHz": 6.72, "highest_NQR_line_MHz": 1.95}}}, "structure": {"cell": {"a": 9.476, "b": 9.767, "c": 7.53, "beta": 111.44}, "sites": [["Fr", "4e", 0, 0.1008, 0.25], ["Bi", "4e", 0, 0.5834, 0.25], ["C", "8f", 0.2106, 0.3849, 0.2466], ["O", "8f", 0.0736, 0.3953, 0.1108], ["O", "8f", 0.197, 0.2056, 0.7523], ["O", "8f", 0.2362, 0.4778, 0.3783]], "relaxed_in": "r²SCAN", "starting_structure": "a guess, made by putting other elements into another crystal's structure, with its cell estimated from like compounds, by learned potentials and a fit to DFT's volumes"}, "ground_state": {"method": "r²SCAN", "program": "dft", "energy_above_hull_meV_per_atom": 0, "magnetic_order": "none"}, "notes_on_the_results": {"notes": ["By Löwdin's projections, Bi's p orbital along the axis of Vzz holds 0.44 electrons, and the two across it 0.49 each on average. These counts move charge from anions to cations, so they compare only between sites with like neighbours, and to about 0.03 electron. In our tests an imbalance of under 0.2 electron followed the gradient poorly.", "The remaining notes are on the crystal's structure and ground state.", "Without spin–orbit coupling, a wide gap in r²SCAN of an oxide of Bi is typically within about 10% of the measured edge of absorption."]}, "run_times": {"this_property": ["r²SCAN single point with electric field gradients (20 atoms, 147 k-points, 800 eV cutoff): 36 s on 16 vCPUs (Intel Xeon).", "r²SCAN single point (20 atoms, 147 k-points): 22 s on 16 vCPUs (Intel Xeon).", "Together these used 15 vCPU-minutes."]}}